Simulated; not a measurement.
{"formula": "LiSrPdF6", "space_group": "C2", "property": "relaxed structure and formation energy", "method": {"name": "r²SCAN", "program": "dft", "known_error": "On oxides and halides in our tests, it missed measured formation enthalpies by 0.07 eV per atom and volumes by 1% on average. Its competing phases and elements may have used any of our builds. Put on one zero, their energies agreed within 0.13 meV per atom in nine of ten, but about one magnetic run in fifty ended in another state."}, "notes": ["A learned potential took the relaxation's first steps, and DFT finished it. No distortion of lower symmetry was looked for, except any that an order of spins or orbitals brings, so the crystal may be unstable against one.", "The hull is built from a list of measured and predicted phases of these elements, in the same method. Most of those were relaxed by a learned potential and then loosely by DFT, which in a few left the potential's cell as it was.", "In our tests the cohesive energies of 22 transition metals missed by 0.4 eV per atom on average, and a compound carries its elements' errors in proportion.", "A label such as F1 counts that element's sites, in the structure's order.", "Our list of phases has no other structure of this formula, so none was compared.", "r²SCAN can choose the wrong magnetic order, or give one to a crystal that really has none."], "caution": "Some of these results are doubtful; see the notes after them.", "structure": {"cell": {"a": 5.14, "b": 9.368, "c": 5.284, "beta": 91.48}, "sites": [["Li", "2a", 0, 0, 0], ["Sr", "2b", 0, 0.65, 0.5], ["Pd", "2a", 0, 0.3226, 0], ["F", "4c", 0.1398, 0.1538, 0.7849], ["F", "4c", 0.1855, 0.4742, 0.783], ["F", "4c", 0.1871, 0.8313, 0.7917]], "relaxed_in": "r²SCAN", "before_relaxation": {"source": "a calculated one from the Alexandria database", "space_group": "P312", "cell": {"a": 5.366, "c": 5.308}, "sites": [["Li", "1a", 0, 0, 0], ["Sr", "1d", "1/3", "2/3", 0.5], ["Pd", "1e", "2/3", "1/3", 0], ["F", "6l", 0.3351, 0.0282, 0.7844]]}}, "values": {"formation_energy_eV_per_atom": -2.76, "energy_above_hull_meV_per_atom": 40, "cohesive_energy_eV_per_atom": 4.18, "band_gap_eV": 0.9, "gap_is_direct": false, "least_direct_gap_eV": 0.93, "density_g_per_cm3": 4.11, "volume_Å3_per_atom": 14.13, "magnetic_order": "ferromagnetic", "kind_of_order_is_decided_in_this_method": false, "net_moment_μB_per_formula_unit": 1.0, "dimensions_of_bonding": 3, "is_polar": true, "nearest_neighbours_Å": {"Pd–F": 1.93, "Li–F": 1.97, "Sr–F": 2.4}, "neighbours": {"Li": "6 F (2 at 1.97, 2 at 1.98 and 2 at 2.17 Å) [LiF₆ octahedron, angles 81 to 97°]", "Sr": "6 F (2 at 2.40, 2 at 2.42 and 2 at 2.47 Å) [SrF₆ octahedron, angles 84 to 96°]", "Pd": "6 F (2 at 1.93, 2 at 2.07 and 2 at 2.09 Å) [PdF₆ octahedron, angles 81 to 94°]", "F1": "1 Li at 1.98 Å, 1 Pd at 2.09 Å and 1 Sr at 2.42 Å", "F2": "1 Li at 1.97 Å, 1 Pd at 2.07 Å and 1 Sr at 2.40 Å", "F3": "1 Pd at 1.93 Å, 1 Li at 2.17 Å and 1 Sr at 2.47 Å"}, "shortest_distances_of_other_pairs_Å": {"Li–Pd": 3.02, "Li–Sr": 3.9, "Sr–Pd": 3.98}, "lowest_mixture_of_other_formulas": [{"formula": "Li2PdF6", "space_group": "P4_2/mnm", "share_of_atoms": 0.5, "formation_energy_eV_per_atom": -2.296, "structure_is_from": "the Materials Project"}, {"formula": "SrPdF4", "space_group": "I4/mcm", "share_of_atoms": 0.333, "formation_energy_eV_per_atom": -2.837, "structure_is_from": "the Materials Project"}, {"formula": "SrF2", "space_group": "Fm-3m", "share_of_atoms": 0.167, "formation_energy_eV_per_atom": -4.24, "structure_is_from": "the Materials Project"}], "energy_above_that_mixture_meV_per_atom": 40}, "notes_on_the_results": {"notes": ["Another state ties with parallel spins, which are shown by convention.", "The lowest orders that were compared lie within 1 meV per magnetic atom of each other, so in this method the crystal would order only below about 10 K, if at all, unless other pairs of spins couple more strongly.", "The crystal's relaxation began in space group P312 with 9 atoms in the primitive cell, and didn't keep that symmetry.", "Through its 6 F, Li shares edges with 3 Pd, and corners with 6 Sr. Through its 6 F, Sr shares corners with 6 Li and 6 Pd. Through its 6 F, Pd shares edges with 3 Li, and corners with 6 Sr.", "The formation energy is relative to bcc Li, fcc Sr (ferromagnetic in r²SCAN, unlike the real metal; the moments lower that metal by about 8 meV per Sr atom), fcc Pd (ferromagnetic in r²SCAN, unlike the real metal; the moments lower that metal by about 10 meV per Pd atom) and F₂ molecules.", "The magnetic order is undecided, since the lowest states are too close to rank with confidence.", "The starting structure's symmetry leaves electrons in a partly filled degenerate level, so strains that split it were tried too, and led to this state.", "The band gap is indirect, from the zone-boundary point k = (0, 0, 0.5) to a point near k = (0.45, 0, 0.39). Both edges of the gap belong to the majority spin. The least direct gap within one spin lies at a point near k = (0.39, 0, 0.44). Here k is in the reciprocal axes of the conventional cell.", "Without a U, the gap in r²SCAN of a compound with moments on an open d shell can be several times too narrow."]}, "run_times": {"relaxation_and_ground_state": ["The learned potential PET-MAD, first guess at the structure, which DFT may not use (9 atoms): 13 s on 4 vCPUs (Intel Xeon).", "r²SCAN single point, 15 runs: from 9 s (9 atoms, 5×5×5 k-mesh, spin-polarised, light settings) to 31 s (18 atoms, 48 k-points, spin-polarised, light settings) on 4 vCPUs (Intel Xeon), summing to 5.0 min.", "r²SCAN single point, 8 runs (spin-polarised): from 13 s (18 atoms, 96 k-points, light settings) to 46 s (36 atoms, 48 k-points, light settings) on 16 vCPUs (Intel Xeon), summing to 2.9 min.", "r²SCAN relaxation, 2 runs (9 atoms, spin-polarised): 26 s (7×7×7 k-mesh, 5 steps) and 30 s (144 k-points, 14 steps) on 16 vCPUs (Intel Xeon).", "r²SCAN single point with band energies, 2 runs (9 atoms, 300 k-points, spin-polarised): 14 s (bands at 31 k-points) and 43 s (bands at 300 k-points) on 16 vCPUs (Intel Xeon).", "Together these used 98 vCPU-minutes."]}}